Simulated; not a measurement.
{"formula": "IrCuZn2", "space_group": "P4/mmm", "property": "orbital make-up of the electronic states", "method": {"name": "r²SCAN, with Löwdin's projections of the states", "program": "our DFT code", "known_error": "In our tests on 61 crystals, our DFT code and VASP agreed within 0.05 eV on a centre and 1 point on a share nine times in ten, but another choice of orbitals often changes a share by 10 to 60% of itself, and typically moves a centre by 0.1 eV, or by 0.3 for an early metal's d and 0.7 for a metal's p."}, "notes": ["Our DFT code projects the states on free atoms' orbitals, made orthogonal by Löwdin's method, and our own script averages over energy, so counts and shares are approximate.", "A shell's centre is the mean energy of the middle 80% of its filled states, over all its element's atoms, and its marks are the means around their 10% and 90% points. Its count includes its share of the bonds, so a formally empty shell has one too.", "In our tests against measurement (in arXiv:1505.05245 and arXiv:2007.11150), r²SCAN put the d states of Zn and Cd 1.6 to 3.2 eV too high.", "Energies are from the Fermi level, and states are counted down to −12 eV, or −17 for Zn 3d. A shell may have gaps between its marks, so its centre is a mean and needn't be a level. Weight in a distant band can pull a mark far out, and the centre too.", "Densities of states are of both spins, and are converged to about 5%, except beside narrow peaks and in dips. Those at the Fermi level are averaged over about 0.1 eV, so beside a steep edge they take in its tail.", "These states are calculated without spin–orbit coupling, which would split Ir 5d."], "caution": "Some of these results are doubtful; see the notes after them.", "values": {"filled_shells": {"Ir 5d": {"electrons_per_atom": 8.6, "centre_eV": -2.74, "lower_mark_eV": -5.8, "upper_mark_eV": -0.9}, "Cu 3d": {"electrons_per_atom": 9.8, "centre_eV": -3.3, "lower_mark_eV": -4.6, "upper_mark_eV": -2.1}, "Zn 3d": {"electrons_per_atom": 10.0, "centre_eV": -7.66, "lower_mark_eV": -8.2, "upper_mark_eV": -6.8}}, "states_at_the_fermi_level_per_eV_per_atom": 0.25, "mean_states_per_eV_per_atom_in_ranges_from_the_fermi_level": {"−1.5 to 0 eV": 0.43, "−0.3 to 0 eV": 0.24, "0 to 0.3 eV": 0.26, "0 to 1.5 eV": 0.31}, "shares_at_the_fermi_level_percent": {"Ir 5d": 42, "Cu 3d": 4, "Zn 3d": 2, "the rest": 51}, "states_at_the_fermi_level_per_eV_per_atom_of_its_element": {"Ir 5d": 0.42, "Cu 3d": 0.039, "Zn 3d": 0.012}}, "structure": {"cell": {"a": 3.824, "c": 3.563}, "sites": [["Ir", "1a", 0, 0, 0], ["Cu", "1c", 0.5, 0.5, 0], ["Zn", "2e", 0, 0.5, 0.5]], "relaxed_in": "r²SCAN", "starting_structure": "a calculated one from the Alexandria database"}, "ground_state": {"method": "r²SCAN", "program": "our DFT code", "energy_above_hull_meV_per_atom": 0, "magnetic_order": "none"}, "notes_on_the_results": {"notes": ["Within 1.5 eV of the Fermi level the density of states, per eV and atom and averaged over about 0.1 eV, is highest (0.56) at −0.80 eV. Within 1.5 eV of the Fermi level it is lowest (0.24) at −0.15 eV.", "The rest of the states lies in shells that aren't named, such as most elements' outer s, or in no orbital, as between the atoms. At the Fermi level it is so large that the named shells are a poor description. Most metals' empty p shells aren't projected on, so their neighbours' counts and shares take in part of that weight."]}, "run_times": {"this_property": ["Our DFT code, r²SCAN single point with density of states (4 atoms, 810 k-points, 5,202-point k-mesh for the density of states): 20 s on 4 vCPUs (AMD EPYC)."]}}